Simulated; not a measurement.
{"material": "amorphous SiO₂/largely crystalline HfO₂ with an oxide layer of 75% Ca and 25% V", "family": "dipole layers between amorphous silica and largely crystalline hafnia", "design": {"dopant": "Ca", "codopant": "V", "share": 25}, "added_cations_1e14_per_cm2": {"Ca": 5.44, "V": 1.81}, "method": "Learned potentials made this structure. NEP89 quenched the two films, and PET-MAD relaxed them, and then, with every mass set to 25 u, melted the middle of the stack at 5000 K, held it at 3200 K for 4.5 ps, cooled it to 1400 K in 9 ps and then to 100 K, and relaxed it. r²SCAN at 500 eV (PAW, Γ point, dipole correction) then relaxed it for up to 12 steps, towards 0.12 eV/Å. Atoms tagged 0 stayed where the potentials put them, and those tagged 2 moved as one body. The undoped stacks' and crystalline oxides' values were calculated beforehand in the DFT code, with the same PAW files. A threshold shift is the vacuum step of a blank, which is the same stack with a layer of HfO₂, less this stack's.", "check_against_measurements": "This method missed its check: for six elements, differences between mean shifts were 0.32 V off, where 0.25 was allowed and predicting no change gives 0.44. That supports a large change's direction, and not its size. The other quantities are unchecked. No measured shift was compared for Ca. No measured shift was compared for V.", "limits": "There is no silicon channel, gate metal or fixed charge, and the layer was put at the interface by hand. The potentials have no explicit long-range electrostatics. PET-MAD's energies favour large dipoles more than r²SCAN's do, so it probably exaggerates differences between layers. The slab's free faces can set its gap. The melt's height is fixed by an assumed volume for each oxide, which the added thickness mostly repeats.", "note": "This is one small glass. Its step scatters from glass to glass by 0.6 to 1.2 V, depending on the layer, so only the mean of many is a prediction. A state's shares are as the DFT code divides it among the atoms, and another division would give other shares.", "zero_of_the_shifts": "The blank only adds HfO₂ to HfO₂, which should shift nothing, yet its vacuum step lies 0.26 ± 0.05 V from that of the stack with no layer, for an unknown cause. So the zero of these shifts is unsure by about that much, and those from the blank were mostly more negative than the measured ones.", "threshold_shift_of_all_cells_V": {"mean": -0.585, "standard_error": 0.078, "cells": 127, "mean_from_the_stack_with_no_layer": -0.326}, "r2SCAN": {"vacuum_step_hafnia_less_silica_eV": -0.38, "slab_gap_eV": 1.944, "highest_filled_state_shares": {"O": 0.95, "Si": 0.01, "Hf": 0.01, "V": 0.0, "Ca": 0.02}, "lowest_empty_state_shares": {"O": 0.27, "Si": 0.01, "Hf": 0.0, "V": 0.71, "Ca": 0.01}, "threshold_shift_V": -0.167, "largest_force_left_eV_per_angstrom": 0.069, "dopants": {"Ca": {"effective_coordination_number": 4.25, "oxygen_bond_angstrom": 2.302, "share_of_its_oxygens_on_Si": 0.7, "share_of_its_oxygens_on_Hf": 0.39}, "V": {"effective_coordination_number": 3.81, "oxygen_bond_angstrom": 1.719, "share_of_its_oxygens_on_Si": 0.38, "share_of_its_oxygens_on_Hf": 0.38}}, "Si_O_Si_bridges": 40, "oxygens_on_one_Si": 16, "O_O_bonds": 0}, "structure_from_the_learned_potentials": {"cell_angstrom": [10.5, 10.5, 29.0], "elements": "O O Si Si O O O O O Si O O O Si Si Si O O Si O Si O O Si O Si O Si O O O O O O O Si Si O Si O Si Si Si O O O Si Si O Si O O O O Si O O Si O O O O O O Si O O O O O Si O Hf O O O O Hf Hf Hf O O O O O Hf O Hf O Hf O O O O Hf Hf O O Hf O O O Hf Hf Hf O O O O Hf O O Hf O O Hf Hf O O O O O O O O Hf O Hf O O O O Hf O O O Hf Hf O Hf O O Hf O O O O V Ca Ca Ca V O O Ca O O O O Ca O O Ca", "tags": "0101110001010011111010110011101101100000001000010100000110111011010100112212122211112121211122221212111212221122211211221221111211121221222112121111111111111111111", "positions_angstrom": [[4.548, 9.423, 6.276], [9.864, 3.365, 9.425], [1.286, 8.733, 8.885], [0.8, 2.595, 9.726], [6.123, 4.396, 15.059], [3.312, 0.265, 10.078], [8.358, 1.677, 8.446], [8.595, 7.397, 7.739], [8.01, 4.345, 7.551], [4.769, 6.204, 10.194], [7.079, 8.586, 5.786], [0.907, 1.516, 10.954], [4.397, 6.359, 8.663], [4.321, 5.8, 7.166], [3.389, 6.292, 12.702], [6.568, 8.927, 16.268], [8.944, 8.41, 10.307], [7.934, 2.56, 13.895], [9.035, 8.155, 11.919], [0.946, 1.65, 8.428], [9.374, 7.281, 9.172], [2.76, 8.645, 8.197], [5.875, 1.289, 9.68], [3.189, 3.905, 11.002], [8.089, 6.135, 5.56], [7.242, 4.876, 6.207], [5.417, 8.85, 15.168], [4.241, 1.535, 9.757], [4.561, 6.067, 13.736], [6.336, 0.711, 5.304], [3.857, 6.999, 11.286], [4.48, 4.642, 10.395], [6.229, 2.314, 7.343], [10.2, 4.479, 12.397], [2.746, 4.801, 12.3], [0.662, 1.818, 6.817], [0.393, 9.435, 6.21], [3.767, 2.085, 8.278], [6.037, 2.273, 5.746], [2.039, 2.406, 6.241], [8.977, 3.139, 8.015], [6.831, 1.205, 8.344], [1.996, 0.177, 11.095], [0.237, 0.528, 5.911], [6.647, 10.227, 7.723], [4.456, 2.57, 5.605], [3.451, 2.866, 6.86], [7.611, 5.73, 10.9], [1.895, 8.942, 5.768], [1.448, 7.303, 14.86], [9.952, 2.892, 6.732], [6.951, 3.549, 5.234], [3.434, 4.455, 7.143], [9.718, 8.455, 5.617], [8.378, 7.651, 6.152], [3.844, 2.424, 11.088], [1.897, 3.76, 10.005], [3.227, 8.516, 6.623], [2.369, 10.462, 12.604], [8.705, 9.348, 12.877], [3.622, 8.829, 18.046], [3.613, 6.975, 6.296], [6.322, 6.564, 10.374], [8.034, 6.734, 12.249], [6.135, 9.835, 6.226], [8.844, 5.913, 9.852], [0.512, 7.299, 9.061], [10.345, 7.249, 12.356], [0.296, 9.447, 7.823], [5.799, 5.492, 6.6], [7.57, 3.744, 14.887], [1.234, 9.442, 10.326], [1.501, 0.093, 22.236], [5.336, 8.847, 21.757], [8.794, 8.836, 18.228], [0.132, 0.097, 23.709], [1.234, 3.527, 20.07], [9.338, 1.842, 23.336], [1.5, 7.093, 22.235], [9.338, 8.841, 23.339], [3.712, 5.264, 17.972], [3.533, 1.854, 18.237], [1.246, 0.181, 20.037], [9.202, 0.093, 19.944], [5.381, 7.096, 23.715], [7.77, 7.02, 18.333], [8.192, 0.092, 23.765], [5.117, 5.343, 19.617], [2.613, 1.843, 21.952], [10.324, 5.369, 19.651], [6.476, 5.295, 18.142], [6.476, 0.05, 20.054], [0.133, 7.096, 23.71], [8.192, 3.593, 23.763], [4.085, 8.841, 23.34], [6.749, 7.093, 22.241], [9.016, 5.432, 17.993], [0.085, 5.349, 21.752], [2.528, 10.487, 18.427], [7.861, 1.843, 21.953], [1.246, 7.043, 20.035], [9.196, 3.615, 19.793], [7.712, 3.544, 18.333], [1.5, 3.593, 22.236], [5.039, 8.814, 19.616], [8.192, 7.092, 23.766], [5.381, 0.095, 23.714], [7.861, 5.344, 21.952], [7.38, 7.477, 16.279], [5.071, 1.851, 19.654], [7.863, 8.842, 21.953], [5.381, 3.595, 23.715], [4.085, 5.342, 23.341], [8.258, 3.542, 16.345], [3.967, 3.65, 19.932], [4.085, 1.842, 23.342], [7.742, 0.15, 18.385], [6.48, 7.159, 20.005], [0.086, 8.847, 21.753], [5.335, 5.348, 21.758], [1.141, 5.257, 18.091], [0.132, 3.594, 23.708], [2.94, 3.594, 23.763], [7.601, 10.2, 16.255], [1.023, 1.842, 17.945], [10.26, 1.815, 19.666], [6.474, 3.587, 20.106], [6.75, 0.092, 22.242], [3.938, 7.056, 19.752], [9.195, 7.049, 19.906], [6.21, 8.966, 17.93], [2.94, 0.092, 23.764], [2.441, 7.116, 18.268], [0.085, 1.848, 21.75], [2.614, 8.843, 21.949], [8.915, 1.771, 18.131], [9.337, 5.343, 23.337], [6.749, 3.593, 22.241], [5.334, 1.848, 21.757], [2.54, 3.643, 18.499], [1.141, 8.835, 18.164], [2.94, 7.093, 23.762], [10.268, 8.817, 19.643], [2.613, 5.343, 21.951], [2.24, 3.424, 16.197], [2.397, 6.873, 16.121], [2.497, 0.436, 16.178], [1.518, 1.829, 16.24], [10.269, 4.61, 16.272], [4.056, 4.957, 15.666], [8.68, 2.654, 11.895], [9.77, 5.781, 13.228], [3.957, 0.039, 19.889], [2.38, 7.318, 13.477], [6.585, 6.636, 14.289], [0.437, 6.001, 14.618], [6.397, 1.884, 18.153], [0.217, 1.722, 15.247], [7.392, 4.258, 11.343], [3.234, 9.559, 14.369], [8.505, 5.152, 14.345], [0.805, 8.742, 14.975], [9.484, 10.161, 14.815]]}, "structure_after_r2SCAN": {"cell_angstrom": [10.5, 10.5, 29.0], "elements": "O O Si Si O O O O O Si O O O Si Si Si O O Si O Si O O Si O Si O Si O O O O O O O Si Si O Si O Si Si Si O O O Si Si O Si O O O O Si O O Si O O O O O O Si O O O O O Si O Hf O O O O Hf Hf Hf O O O O O Hf O Hf O Hf O O O O Hf Hf O O Hf O O O Hf Hf Hf O O O O Hf O O Hf O O Hf Hf O O O O O O O O Hf O Hf O O O O Hf O O O Hf Hf O Hf O O Hf O O O O V Ca Ca Ca V O O Ca O O O O Ca O O Ca", "tags": "0101110001010011111010110011101101100000001000010100000110111011010100112212122211112121211122221212111212221122211211221221111211121221222112121111111111111111111", "positions_angstrom": [[4.548, 9.423, 6.276], [9.878, 3.327, 9.42], [1.286, 8.733, 8.885], [0.825, 2.585, 9.725], [6.302, 4.085, 14.808], [3.33, 0.228, 10.052], [8.358, 1.677, 8.446], [8.595, 7.397, 7.739], [8.01, 4.345, 7.551], [4.854, 6.126, 10.155], [7.079, 8.586, 5.786], [0.95, 1.499, 10.946], [4.397, 6.359, 8.663], [4.321, 5.8, 7.166], [3.497, 6.184, 12.651], [6.786, 8.588, 16.087], [8.932, 8.289, 10.321], [8.092, 2.252, 13.657], [9.091, 7.913, 11.905], [0.946, 1.65, 8.428], [9.387, 7.225, 9.152], [2.76, 8.645, 8.197], [5.879, 1.271, 9.674], [3.219, 3.865, 10.943], [8.089, 6.135, 5.56], [7.242, 4.876, 6.207], [5.627, 8.513, 14.993], [4.247, 1.506, 9.741], [4.673, 5.87, 13.648], [6.336, 0.711, 5.304], [3.994, 6.93, 11.271], [4.522, 4.568, 10.322], [6.229, 2.314, 7.343], [10.328, 4.209, 12.19], [2.779, 4.747, 12.234], [0.662, 1.818, 6.817], [0.393, 9.435, 6.21], [3.767, 2.085, 8.278], [6.037, 2.273, 5.746], [2.039, 2.406, 6.241], [8.977, 3.139, 8.015], [6.831, 1.205, 8.344], [2.031, 0.147, 11.092], [0.237, 0.528, 5.911], [6.647, 10.227, 7.723], [4.456, 2.57, 5.605], [3.451, 2.866, 6.86], [7.696, 5.544, 10.779], [1.895, 8.942, 5.768], [1.554, 7.062, 14.772], [9.952, 2.892, 6.732], [6.951, 3.549, 5.234], [3.434, 4.455, 7.143], [9.718, 8.455, 5.617], [8.378, 7.651, 6.152], [3.846, 2.382, 11.072], [1.933, 3.741, 9.941], [3.227, 8.516, 6.623], [2.426, 10.39, 12.587], [8.734, 9.038, 12.92], [3.862, 8.439, 17.837], [3.613, 6.975, 6.296], [6.42, 6.417, 10.284], [8.139, 6.46, 12.159], [6.135, 9.835, 6.226], [8.923, 5.802, 9.746], [0.512, 7.299, 9.061], [10.436, 7.008, 12.222], [0.296, 9.447, 7.823], [5.799, 5.492, 6.6], [7.746, 3.422, 14.672], [1.228, 9.441, 10.322], [1.746, -0.295, 22.016], [5.58, 8.459, 21.536], [9.033, 8.461, 18.015], [0.377, -0.291, 23.488], [1.475, 3.14, 19.859], [9.582, 1.455, 23.116], [1.745, 6.705, 22.014], [9.582, 8.454, 23.118], [3.948, 4.908, 17.769], [3.778, 1.476, 18.02], [1.48, -0.183, 19.809], [9.435, -0.28, 19.737], [5.626, 6.708, 23.494], [8.015, 6.636, 18.121], [8.437, -0.295, 23.544], [5.361, 4.973, 19.401], [2.857, 1.455, 21.732], [10.561, 4.979, 19.432], [6.713, 4.918, 17.916], [6.707, -0.327, 19.848], [0.378, 6.708, 23.489], [8.437, 3.206, 23.543], [4.33, 8.454, 23.12], [6.994, 6.705, 22.021], [9.257, 5.048, 17.767], [0.33, 4.961, 21.531], [2.771, 10.099, 18.211], [8.105, 1.456, 21.732], [1.477, 6.646, 19.821], [9.431, 3.234, 19.579], [7.947, 3.16, 18.127], [1.745, 3.205, 22.015], [5.271, 8.432, 19.414], [8.437, 6.704, 23.545], [5.626, -0.293, 23.493], [8.106, 4.956, 21.731], [7.597, 7.141, 16.079], [5.305, 1.466, 19.437], [8.108, 8.455, 21.732], [5.626, 3.207, 23.495], [4.329, 4.955, 23.121], [8.435, 3.185, 16.115], [4.21, 3.276, 19.719], [4.33, 1.454, 23.121], [7.978, -0.223, 18.199], [6.722, 6.778, 19.78], [0.331, 8.46, 21.532], [5.579, 4.96, 21.537], [1.373, 4.849, 17.872], [0.377, 3.207, 23.487], [3.185, 3.206, 23.543], [7.796, 9.872, 16.076], [1.271, 1.52, 17.721], [10.504, 1.437, 19.453], [6.713, 3.208, 19.877], [6.995, -0.296, 22.021], [4.173, 6.677, 19.568], [9.431, 6.664, 19.684], [6.439, 8.616, 17.735], [3.185, -0.295, 23.543], [2.673, 6.74, 18.092], [0.33, 1.46, 21.53], [2.859, 8.456, 21.728], [9.168, 1.392, 17.9], [9.582, 4.955, 23.117], [6.994, 3.206, 22.021], [5.579, 1.461, 21.537], [2.786, 3.267, 18.301], [1.384, 8.458, 17.976], [3.184, 6.705, 23.542], [10.497, 8.442, 19.432], [2.857, 4.956, 21.73], [2.535, 3.069, 15.985], [2.542, 6.562, 15.962], [2.708, 0.052, 15.984], [1.787, 1.498, 16.032], [10.496, 4.212, 16.053], [4.256, 4.62, 15.489], [8.727, 2.413, 11.65], [9.934, 5.494, 13.069], [4.188, -0.342, 19.674], [2.503, 7.225, 13.403], [6.744, 6.339, 14.145], [0.63, 5.703, 14.428], [6.637, 1.501, 17.944], [0.452, 1.488, 15.079], [7.452, 4.046, 11.116], [3.488, 9.3, 14.209], [8.689, 4.84, 14.166], [0.809, 8.436, 14.936], [9.646, 9.966, 14.72]]}, "run_times": ["melt and quench of 2 cells with the learned potential PET-MAD, 64 runs (163 atoms): 2,409 to 5,309 s each on 4 vCPUs (AMD EPYC, Intel Xeon).", "r²SCAN relaxation, 127 runs (163 atoms): 123 to 1,104 s each on 16 vCPUs (AMD EPYC, Intel Xeon).", "HSE06 single point, 4 runs (163 atoms): 705 to 958 s each on 16 vCPUs (AMD EPYC, Intel Xeon)."]}